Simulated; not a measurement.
{"formula": "IrTaO4", "space_group": "I4_1md", "property": "Seebeck coefficient against doping and temperature", "of": {"carriers": "electrons"}, "method": {"name": "Boltzmann equation at a constant relaxation time, on HSE06's bands with spin–orbit coupling, as our own script fitted them to its levels and r²SCAN's", "program": "The DFT code and BoltzTraP2 26.3.1", "known_error": "In our only tests with gaps over 1 eV in r²SCAN, on three oxides and TiCoSb, whose gaps reach 2.2 eV, it fell short of all 14 measured coefficients, typically by a third."}, "notes": ["BoltzTraP2 interpolated the bands from 134 k-points that symmetry leaves distinct, and misses further points near the edges by about 3 meV.", "Each mass is that of one parabolic band with as many electrons and the same conductivity or Seebeck coefficient.", "The values without an axis are for grains of all orientations side by side.", "While one sign of carrier conducts, the coefficient depends on how the relaxation time changes with energy, and not on its length. The second set of values has scattering in proportion to the density of states, which in doped crystals missed measurements by more, nearly always falling short, and sometimes had the wrong sign.", "Doping only moves the Fermi level in the static crystal's bands, which is crude at 10²¹ per cm³. Phonon drag and polarons are left out, and whether the crystal can be so doped or so heated isn't calculated.", "The remaining notes are on the crystal's structure and ground state.", "In our tests on compounds of Rh, Ir, Pd, Pt or Au with oxygen or a halogen, the gap in r²SCAN was typically 30 to 50% narrower than HSE06's, which may itself be too wide.", "With spin–orbit coupling a gap in r²SCAN is usually too narrow, so it needn't be nearer the real one than the gap without."], "values": {"net_doping_per_cm3": [1e+18, 1e+19, 1e+20, 1e+21], "seebeck_coefficient_microvolt_per_K": {"300 K": [-596, -398, -207, -92], "600 K": [-710, -512, -318, -153], "900 K": [-773, -575, -378, -194]}, "seebeck_coefficient_with_scattering_by_density_of_states_microvolt_per_K": {"300 K": [-555, -356, -160, -22], "600 K": [-632, -434, -238, -77], "900 K": [-692, -494, -297, -120]}, "seebeck_coefficient_by_axis_microvolt_per_K": {"a": {"300 K": [-596, -398, -206, -94], "600 K": [-712, -514, -321, -159], "900 K": [-778, -580, -384, -200]}, "c": {"300 K": [-596, -398, -207, -90], "600 K": [-706, -508, -314, -145], "900 K": [-765, -566, -370, -184]}}, "conductivity_over_relaxation_time_1e18_per_ohm_m_s": {"300 K": [0.019, 0.18, 1.8, 15], "600 K": [0.016, 0.16, 1.5, 14], "900 K": [0.013, 0.13, 1.3, 12]}, "conductivity_over_relaxation_time_by_axis_1e18_per_ohm_m_s": {"a": {"300 K": [0.016, 0.16, 1.6, 13], "600 K": [0.014, 0.14, 1.4, 12], "900 K": [0.012, 0.12, 1.2, 11]}, "c": {"300 K": [0.023, 0.23, 2.3, 19], "600 K": [0.02, 0.2, 1.9, 17], "900 K": [0.016, 0.16, 1.6, 14]}}, "fermi_level_above_the_conduction_band_bottom_eV": {"300 K": [-0.12, -0.06, 0.01, 0.13], "600 K": [-0.3, -0.18, -0.06, 0.1], "900 K": [-0.51, -0.33, -0.15, 0.06]}, "conductivity_mass_in_electron_masses": {"300 K": [1.5, 1.5, 1.6, 1.9], "600 K": [1.8, 1.8, 1.8, 2.1], "900 K": [2.1, 2.1, 2.1, 2.3]}, "seebeck_mass_in_electron_masses": {"300 K": [2.2, 2.2, 2.2, 3.3], "600 K": [2.7, 2.7, 2.7, 3.1], "900 K": [2.9, 2.9, 2.9, 3.0]}, "highest_power_factor_over_relaxation_time_1e10_W_per_m_K2_s": {"300 K": 12, "600 K": 32, "900 K": 46}, "doping_at_that_power_factor_per_cm3": {"300 K": 1e+21, "600 K": 1e+21, "900 K": 1e+21}, "seebeck_coefficient_at_that_power_factor_microvolt_per_K": {"300 K": -92, "600 K": -153, "900 K": -194}, "with_a_coefficient_of_at_least_100_microvolt_per_K": {"highest_power_factor_over_relaxation_time_1e10_W_per_m_K2_s": {"300 K": 11}, "doping_at_that_power_factor_per_cm3": {"300 K": 7e+20}, "seebeck_coefficient_at_that_power_factor_microvolt_per_K": {"300 K": -100}}, "gap_of_these_bands_eV": 2.34}, "structure": {"cell": {"a": 6.756, "c": 5.97}, "sites": [["Ir", "4a", 0, 0, 0], ["Ta", "4a", 0, 0, 0.4809], ["O", "8b", 0, 0.1978, 0.7387], ["O", "8b", 0, 0.2054, 0.2591]], "relaxed_in": "r²SCAN", "starting_structure": "a calculated one from the Alexandria database"}, "ground_state": {"method": "r²SCAN", "program": "dft", "energy_above_hull_meV_per_atom": 95, "magnetic_order": "none"}, "notes_on_the_results": {"notes": ["The bands are r²SCAN's, corrected by a fit to HSE06's own levels at 40 k-points. Near the edges the fit misses a point that is left out of it by about 7 meV, on average.", "The bands have a gap of 2.34 eV, against a gap of 1.25 eV in r²SCAN with spin–orbit coupling.", "Within 0.3 eV of their bottom, the conduction bands have minima at a point near k = (0.08, 0.08, 0.6) (2 valleys, in one spin–orbit branch). Here k is in the reciprocal axes of the conventional cell. Valleys with a barrier of under 15 meV between them count as one. Where the coupling parts the spins, a valley that is named for a point may lie beside it.", "The highest power factor is sought among the dopings of 10¹⁷ to 10²¹ per cm³ that give the coefficient the carriers' own sign, and leave the Fermi level within 0.5 eV of the gap. At 300, 600 and 900 K it is still rising at one of those limits. At 300 K its coefficient is under 100 μV/K in size, so the carriers' own conduction of heat would leave a poor thermoelectric."]}, "run_times": {"this_property": ["r²SCAN+SOC single point with band energies, 3 runs (12 atoms, 4×4×4 k-mesh): from 10 s (bands at 36 k-points) to 23 s (bands at 99 k-points) on 16 vCPUs, summing to 45 s.", "r²SCAN+SOC single point with band energies, 3 runs (12 atoms, 4×4×4 k-mesh): from 10 s to 14 s (both of those: bands at 5 k-points) on 4 vCPUs (AMD EPYC), summing to 37 s.", "Gaussian-process model of a hybrid's correction to the bands, 3 runs: 1 to 2 s each on 4 vCPUs (Intel Xeon), summing to 5 s.", "HSE06+SOC single point with band energies, 2 runs (12 atoms, 3×3×3 k-mesh, light settings): 68 s (bands at 15 k-points) and 88 s (bands at 19 k-points) on 16 vCPUs (AMD EPYC).", "BoltzTraP2, band interpolation and Boltzmann transport (12 atoms, 16 bands, 134 irreducible k-points): 10 s on 4 vCPUs (Intel Xeon).", "BoltzTraP2, band interpolation and search for valleys (12 atoms, 16 bands, 134 irreducible k-points): 2 s on 4 vCPUs (Intel Xeon).", "Together these used 57 vCPU-minutes."]}}